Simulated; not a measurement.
{"property": "adsorption energy beyond DFT", "adsorbate": "H2S", "adsorbate_name": "hydrogen sulfide", "adsorbate_formula": "H2S", "surface": "Ru(0001), with a full layer of H in fcc hollows", "series": ["Adsorption of the hydrides of Si, P, S and Cl on Ru(0001), with a full layer of H in fcc hollows, changing the element", "Adsorption of the hydrides of group 16 on Ru(0001), with a full layer of H in fcc hollows, changing the element", "Adsorption of H2S and the thiols, RSH, on Ru(0001), with a full layer of H in fcc hollows, changing the group R", "Adsorption of H2S on Ru(0001), changing how the surface is ended"], "definition": "The energy of the slab with one adsorbate, less those of the relaxed clean slab and the free adsorbate, so that a negative one means binding. It has no zero-point, thermal or spin–orbit term.", "slab": "The slab was cut from the bulk crystal, with 4 atomic layers. The lowest 2 are held at the bulk's places. Its cell has 64 Ru and 16 H, and one adsorbate on one side, which is 0.99 per nm².", "structures": "A value beyond DFT is from single points on r²SCAN+rVV10's lattice and structures, and not at its own minimum. The structure with the adsorbate is the lowest found in which it stays whole, from poses that learned potentials proposed. No atom of it is within bonding distance of the surface, and it has no ordinary hydrogen bond.", "methods": {"RPA": "Exact exchange and the RPA's correlation on PBEsol's orbitals, with PAW, cutoffs of 570 eV for the orbitals and 200 eV for the response, and the DFT code's own corrections for that cutoff and for the mesh. It takes the whole slab, without spin, in a cell 24 Å high, with a shifted 2×2 mesh, and the free adsorbate in a box. The slab has Fermi–Dirac smearing of 0.1 eV.", "the functionals": "Plane-wave PAW DFT, with a dipole correction and Gaussian smearing of 0.2 eV, extrapolated to none. r²SCAN+rVV10 relaxed the slabs at a cutoff of 570 eV with a shifted 2×2 mesh, and their energies are single points with a shifted 3×3 mesh. rev-vdW-DF2 and vdW-DF2 each relaxed the lowest structure and its references again, with no search of its own (so a looser form may be lower in it) and with the slab scaled to its own lattice, at 510 eV (570 for vdW-DF2). The free adsorbate is in a box, at Γ with 0.01 eV of smearing. The DFT code's cutoffs are the middle of a smooth edge, and its single points have its search for lower electronic states. The slab's runs have no spin."}, "known_errors": {"beyond DFT": "This sort of face and adsorbate is unchecked against measurements. Against 16 measured energies of NH₃ and small organic molecules on Cu, Ag, Au and Pt, RPA erred by 0.12 eV (18%) on average, and missed our marks for changes between like cases; r²SCAN+rVV10 erred by 0.22 eV (31%) in the same cases. In tests of convergence alone, a finer mesh or a higher response cutoff moved the RPA by 0.01 eV (1%) on average.", "the functionals": "This sort of face wasn't checked against measurements. On others r²SCAN+rVV10 mostly bound small adsorbates too strongly, with mean errors of 23% for atoms, radicals and CO on bare metals, 31% for other molecules there and 41% on bare conducting compounds. Against the RPA on its own structures, on Cu, Ru, Mo and TiN, r²SCAN+rVV10 bound molecules more strongly by 0.42 eV on average (44%, in 38 cases), and atoms and radicals by 0.45 eV (12%, in 17). rev-vdW-DF2 did so by 21% and 13%. In 70 random cases, two searches that were at least as thorough as this one differed by over 0.05 eV in five (by up to 1.2 eV, or about 50%), and in a sixth only one of them found a minimum with the molecule whole. So a lower structure is missed in a few per cent or more. In 25 cases, 1.3 to 2 times the area moved the energy by 0.02 eV on average (1%), and 0.19 at most. On ten metallic faces two more held layers moved CO's and O's energies by 0.06 eV on average (2%), and by 0.13 at most."}, "adsorption_energy_eV": {"RPA": -0.11, "r²SCAN+rVV10": -0.21, "rev-vdW-DF2": -0.18, "vdW-DF2": -0.17}, "agreement": "All the methods agree on the sign.", "structure": {"about": "In Å, from the slab's nearest atom, with z along the outward normal.", "cell_ang": [[10.788, 0.0, 0.0], [-5.394, 9.343, 0.0], [0.0, 0.0, 24.0]], "adsorbate": ["S -0.01 -1.40 2.82", "H 0.95 -0.56 2.41", "H -0.98 -0.56 2.41"], "nearest_atoms_of_the_slab": ["H 0.00 0.00 0.00", "H -2.69 -0.04 0.02", "H 2.69 -0.04 0.02", "H -1.37 -2.38 0.01", "H 1.37 -2.38 0.01", "Ru -1.35 0.75 -1.02", "Ru 1.35 0.75 -1.02", "Ru 0.00 -1.59 -1.02", "H 1.35 2.30 0.01", "H -1.35 2.30 0.01"]}, "run_times": ["the RPA on PBEsol's orbitals, in the DFT code, 3 runs (3 to 83 atoms): 19 to 182 s each on one H200."]}